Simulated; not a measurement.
{"series": "Permittivity and gap: perovskite SrMO₃ with 2 Nb for M and 1 Sr vacancy in 8 formula units, in the lowest arrangement found, stress-free", "what_changes": "M", "about": "These values are gathered from the members' own records, and the series may have further members that aren't given here. A pair of members is compared in the methods that have both. The methods disagree on it if two put it in opposite orders, each by more than any stated margin, and it's otherwise too close to tell if one is within that margin. Signs are counted likewise. A percentage is null where the mean size is within the margin. Agreement between methods doesn't show that they're right.", "quantities": [{"quantity": "1000 over the mean static permittivity", "methods_and_checks": [{"for": ["Hf", "Zr"], "about": "DFT in VASP at 0 K, in small ordered cells, from structures that the learned potential PET-MAD proposed. Each functional has its own relaxations. A ferroelectric cell's permittivity is that of one frozen domain. So a dopant or strain that makes it more polar can lower it here, and yet raise it at room temperature, by bringing the Curie point nearer. No such permittivity has a check against measurements. Of the checks against measurements that bear on such cells, r²SCAN+rVV10 passed 2 and missed 1, as the members' records say. It missed the check of changes with doping and alloying. A doped cell is one arrangement in one shape of cell, either of which can decide the sign of a change."}, {"for": ["Ti"], "about": "DFT in VASP at 0 K, in small ordered cells, from structures that the learned potential PET-MAD proposed. Each functional has its own relaxations. A ferroelectric cell's permittivity is that of one frozen domain. So a dopant or strain that makes it more polar can lower it here, and yet raise it at room temperature, by bringing the Curie point nearer. No such permittivity has a check against measurements. Of the checks against measurements that bear on such cells, r²SCAN+rVV10 passed 2 and missed 3, as the members' records say. It missed the check of changes with doping and alloying. A doped cell is one arrangement in one shape of cell, either of which can decide the sign of a change. Undoped SrTiO₃ is slightly ferroelectric here in r²SCAN+rVV10 and PBEsol, but not in the LDA, so a change that undoes this can raise its permittivity. The real crystal isn't polar even when cold, because of its ions' quantum motion, which is left out here."}], "members": [{"member": "Hf", "note": "By formal charges, its ions' shifts give a polarisation in µC/cm² of 3.4 in r²SCAN+rVV10, 4.1 in PBEsol and 4.3 in the LDA. Its own record lists a doubt.", "r²SCAN+rVV10": 24.0, "PBEsol": 22.0, "LDA": 25.5}, {"member": "Ti", "note": "By formal charges, its ions' shifts give a polarisation in µC/cm² of 11.2 in r²SCAN+rVV10, 12.5 in PBEsol and 10.1 in the LDA. Its own record lists a doubt.", "r²SCAN+rVV10": 3.8, "PBEsol": 3.0, "LDA": 6.0}, {"member": "Zr", "note": "By formal charges, its ions' shifts give a polarisation in µC/cm² of 4.7 in r²SCAN+rVV10, 5.3 in PBEsol and 5.3 in the LDA. Its own record lists a doubt.", "r²SCAN+rVV10": 18.6, "PBEsol": 17.1, "LDA": 21.5}], "agreement": {"margin": 0.4, "all methods": {"on_each_member's_sign": {"agree": 3, "disagree": 0}, "on_each_pair's_order": {"agree": 3, "disagree": 0}}, "PBEsol against r²SCAN+rVV10": {"on_each_member's_sign": {"agree": 3, "disagree": 0}, "on_each_pair's_order": {"agree": 3, "disagree": 0}, "mean_difference": -1.43, "mean_absolute_difference_as_percent_of_the_mean_size": 9.3, "mean_absolute_difference_in_changes_between_members_as_percent_of_their_mean_size": 5.9}, "LDA against r²SCAN+rVV10": {"on_each_member's_sign": {"agree": 3, "disagree": 0}, "on_each_pair's_order": {"agree": 3, "disagree": 0}, "mean_difference": 2.2, "mean_absolute_difference_as_percent_of_the_mean_size": 14.2, "mean_absolute_difference_in_changes_between_members_as_percent_of_their_mean_size": 6.9}}}, {"quantity": "the permittivity between fields of ±1 MV/cm along the most polarisable axis", "methods_and_checks": [{"for": ["Hf", "Zr"], "about": "DFT in VASP at 0 K, in small ordered cells, from structures that the learned potential PET-MAD proposed. Each functional has its own relaxations. For such cells it has no check against measurements. A doped cell is one arrangement in one shape of cell, either of which can decide the sign of a change."}, {"for": ["Ti"], "about": "DFT in VASP at 0 K, in small ordered cells, from structures that the learned potential PET-MAD proposed. Each functional has its own relaxations. Of the checks against measurements that bear on such cells, r²SCAN+rVV10 passed none and missed 1, as the members' records say. A doped cell is one arrangement in one shape of cell, either of which can decide the sign of a change."}], "members": [{"member": "Hf", "note": "Its own record lists a doubt.", "r²SCAN+rVV10": 42.6, "PBEsol": 46.8, "LDA": 40.4}, {"member": "Ti", "note": "Its own record lists a doubt.", "r²SCAN+rVV10": 205.0, "PBEsol": 220.0, "LDA": 172.0}, {"member": "Zr", "note": "Its own record lists a doubt.", "r²SCAN+rVV10": 54.1, "PBEsol": 59.2, "LDA": 47.1}], "agreement": {"margin": 5.2, "all methods": {"on_each_member's_sign": {"agree": 3, "disagree": 0}, "on_each_pair's_order": {"agree": 3, "disagree": 0}}, "PBEsol against r²SCAN+rVV10": {"on_each_member's_sign": {"agree": 3, "disagree": 0}, "on_each_pair's_order": {"agree": 3, "disagree": 0}, "mean_difference": 8.1, "mean_absolute_difference_as_percent_of_the_mean_size": 8.1, "mean_absolute_difference_in_changes_between_members_as_percent_of_their_mean_size": 6.7}, "LDA against r²SCAN+rVV10": {"on_each_member's_sign": {"agree": 3, "disagree": 0}, "on_each_pair's_order": {"agree": 3, "disagree": 0}, "mean_difference": -14.1, "mean_absolute_difference_as_percent_of_the_mean_size": 14.0, "mean_absolute_difference_in_changes_between_members_as_percent_of_their_mean_size": 19.0}}}, {"quantity": "the gap, in eV", "methods_and_checks": ["DFT in VASP at 0 K, in small ordered cells, from structures that the learned potential PET-MAD proposed. Each functional has its own relaxations, but for the hybrids and any G₀W₀, which are on the r²SCAN+rVV10 structures. Of the checks against measurements that bear on such cells, HSE06 passed 1 and missed none, as the members' records say. A doped cell is one arrangement in one shape of cell, either of which can decide the sign of a change."], "members": [{"member": "Hf", "note": "Its own record lists a doubt.", "r²SCAN+rVV10": 3.67, "PBEsol": 3.22, "LDA": 3.25, "HSE06": 4.73, "dielectric-dependent hybrid": 5.16}, {"member": "Ti", "note": "Its own record lists a doubt.", "r²SCAN+rVV10": 2.29, "PBEsol": 1.91, "LDA": 1.92, "HSE06": 3.36, "dielectric-dependent hybrid": 3.36}, {"member": "Zr", "note": "Its own record lists a doubt.", "r²SCAN+rVV10": 3.56, "PBEsol": 3.09, "LDA": 3.14, "HSE06": 4.6, "dielectric-dependent hybrid": 4.95}], "agreement": {"margin": 0.02, "all methods": {"on_each_member's_sign": {"agree": 3, "disagree": 0}, "on_each_pair's_order": {"agree": 3, "disagree": 0}}, "PBEsol against r²SCAN+rVV10": {"on_each_member's_sign": {"agree": 3, "disagree": 0}, "on_each_pair's_order": {"agree": 3, "disagree": 0}, "mean_difference": -0.433, "mean_absolute_difference_as_percent_of_the_mean_size": 13.7, "mean_absolute_difference_in_changes_between_members_as_percent_of_their_mean_size": 6.5}, "LDA against r²SCAN+rVV10": {"on_each_member's_sign": {"agree": 3, "disagree": 0}, "on_each_pair's_order": {"agree": 3, "disagree": 0}, "mean_difference": -0.403, "mean_absolute_difference_as_percent_of_the_mean_size": 12.7, "mean_absolute_difference_in_changes_between_members_as_percent_of_their_mean_size": 3.6}, "HSE06 against r²SCAN+rVV10": {"on_each_member's_sign": {"agree": 3, "disagree": 0}, "on_each_pair's_order": {"agree": 3, "disagree": 0}, "mean_difference": 1.06, "mean_absolute_difference_as_percent_of_the_mean_size": 33.3, "mean_absolute_difference_in_changes_between_members_as_percent_of_their_mean_size": 2.2}, "dielectric-dependent hybrid against r²SCAN+rVV10": {"on_each_member's_sign": {"agree": 3, "disagree": 0}, "on_each_pair's_order": {"agree": 3, "disagree": 0}, "mean_difference": 1.32, "mean_absolute_difference_as_percent_of_the_mean_size": 41.5, "mean_absolute_difference_in_changes_between_members_as_percent_of_their_mean_size": 30.4}}}]}